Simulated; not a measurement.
{"formula": "C4H5CdN3O6", "space_group": "P2_1/c", "property": "band gap", "method": {"name": "HSE06, without phonons or spin–orbit coupling, but for the values that name the coupling", "program": "dft", "known_error": "In our tests on crystals other than halides to which it gave 4 to 6 eV, HSE06 missed 14 measured band gaps by 0.4 eV on average, nearly always too narrow, and 28 edges of absorption by as much, either way."}, "notes": ["Coordinates of k are in the reciprocal axes of the conventional cell."], "structure": {"cell": {"a": 7.395, "b": 9.946, "c": 10.518, "beta": 93.24}, "sites": [["Cd", "4e", 0.198, 0.0918, 0.321], ["C", "4e", 0.114, 0.1812, 0.0343], ["C", "4e", 0.2126, 0.0502, 0.0302], ["C", "4e", 0.3607, 0.6203, 0.5964], ["C", "4e", 0.4648, 0.7217, 0.6757], ["O", "4e", 0.0697, 0.2376, 0.9313], ["O", "4e", 0.0781, 0.0175, 0.6865], ["O", "4e", 0.0842, 0.2219, 0.1451], ["O", "4e", 0.2505, 0.5573, 0.9803], ["O", "4e", 0.4734, 0.7061, 0.7927], ["O", "4e", 0.4627, 0.1873, 0.389], ["N", "4e", 0.2534, 0.5141, 0.425], ["N", "4e", 0.2766, 0.5123, 0.6374], ["N", "4e", 0.3467, 0.6215, 0.4687], ["H", "4e", 0.065, 0.1158, 0.6702], ["H", "4e", 0.1469, 0.4908, 0.2691], ["H", "4e", 0.1942, 0.5357, 0.0605], ["H", "4e", 0.3714, 0.5902, 1.0042], ["H", "4e", 0.3987, 0.6902, 0.4057]], "relaxed_in": "r²SCAN+rVV10", "starting_structure": "a measured one from the Crystallography Open Database"}, "values": {"band_gap_eV": 5.25, "gap_type": "direct", "valence_top_at": "zone-boundary point k = (0.5, 0, 0)", "conduction_bottom_at": "zone-boundary point k = (0.5, 0, 0)", "least_direct_gap_eV": 5.25, "band_gap_with_spin_orbit_eV": 5.25}, "ground_state": {"method": "r²SCAN+rVV10", "program": "dft", "energy_above_hull_meV_per_atom": 127, "band_gap_eV": 3.93, "magnetic_order": "none"}, "notes_on_the_results": {"notes": ["Spin–orbit coupling doesn't change the gap in r²SCAN on this structure, and so is taken not to change HSE06's."]}, "run_times": {"this_property": ["HSE06 single point with band energies (76 atoms, 12 k-points, bands at 8 k-points): 94 s on 32 vCPUs (Intel Xeon).", "r²SCAN single point, 2 runs (76 atoms): 12 s (54 k-points) and 14 s (12 k-points) on 16 vCPUs.", "r²SCAN single point with band energies, 2 runs (76 atoms, 12 k-points): 65 s (bands at 29 k-points) and 89 s (bands at 60 k-points) on 16 vCPUs (Intel Xeon).", "r²SCAN+SOC single point with band energies (76 atoms, 12 k-points, with a search for the band edges over many further k-points): 33 s on 16 vCPUs (AMD EPYC).", "Together these used 1.8 vCPU-hours.", "Of these, the runs added for a study of the band edges with spin–orbit coupling (methods run: r²SCAN, r²SCAN+SOC) used 57 vCPU-minutes.", "A calculation may also rest on runs that weren't added for it."]}}